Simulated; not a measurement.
{"formula": "Tl2BaSnTe4", "space_group": "I-42m", "property": "relaxed structure and formation energy", "method": {"name": "r²SCAN+rVV10", "program": "our DFT code"}, "notes": ["A learned potential took the relaxation's first steps, and DFT finished it. No distortion of lower symmetry was looked for, except any that an order of spins or orbitals brings, so the crystal may be unstable against one.", "The values with spin–orbit coupling rest on a further run, with no atom moved. All the others leave it out. In our tests on six compounds, our DFT code and VASP differed by 0.01 eV per atom on average in the coupling's effect on the formation energy.", "The hull is built from a list of measured and predicted phases of these elements, in the same method. Most of those were relaxed by a learned potential and then loosely by DFT, which in a few left the potential's cell as it was.", "Without spin–orbit coupling, which lowers free atoms of Tl, Pb, Bi and Po, the cohesive energy is too high.", "Our list of phases has no other structure of this formula, so none was compared.", "Without spin–orbit coupling, a narrow gap in r²SCAN+rVV10 of a compound of Sb, Te, Hg or Tl can be too wide as well as too narrow.", "With spin–orbit coupling a gap in r²SCAN+rVV10 is usually too narrow, so it needn't be nearer the real one than the gap without."], "caution": "Some of these results are doubtful; see the notes after them.", "structure": {"cell": {"a": 8.186, "c": 8.383}, "sites": [["Tl", "4c", 0, 0.5, 0], ["Ba", "2a", 0, 0, 0], ["Sn", "2b", 0, 0, 0.5], ["Te", "8i", 0.1977, 0.1977, 0.308]], "relaxed_in": "r²SCAN+rVV10", "before_relaxation": {"source": "a calculated one, made by putting other elements into a structure from the Materials Project or the Crystallography Open Database and relaxing it with the learned potential PET-OMat", "space_group": "I-42m", "cell": {"a": 8.364, "c": 8.56}, "sites": [["Tl", "4c", 0, 0.5, 0], ["Ba", "2a", 0, 0, 0], ["Sn", "2b", 0, 0, 0.5], ["Te", "8i", 0.1944, 0.1944, 0.3096]]}}, "values": {"formation_energy_eV_per_atom": -0.765, "energy_above_hull_meV_per_atom": 0, "cohesive_energy_eV_per_atom": 3.32, "band_gap_eV": 0.62, "gap_is_direct": false, "least_direct_gap_eV": 0.76, "density_g_per_cm3": 6.95, "volume_Å3_per_atom": 35.11, "magnetic_order": "none", "formation_energy_with_spin_orbit_eV_per_atom": -0.733, "band_gap_with_spin_orbit_eV": 0.49, "least_direct_gap_with_spin_orbit_eV": 0.71, "dimensions_of_bonding": 3, "is_polar": false, "nearest_neighbours_Å": {"Sn–Te": 2.8, "Tl–Te": 3.37, "Ba–Te": 3.45}, "neighbours": {"Tl": "8 Te (4 at 3.37 and 4 at 3.93 Å), 2 Ba at 4.09 Å and 2 Sn at 4.09 Å", "Ba": "8 Te (4 at 3.45 and 4 at 3.85 Å) and 4 Tl at 4.09 Å [BaTe₈ triangular dodecahedron]", "Sn": "4 Te at 2.80 Å [SnTe₄ tetrahedron]", "Te": "1 Sn at 2.80 Å, 4 Tl (2 at 3.37 and 2 at 3.93 Å) and 2 Ba at 3.45 and 3.85 Å"}, "lowest_mixture_of_other_formulas": [{"formula": "Tl2SnTe3", "space_group": "Pnma", "share_of_atoms": 0.75, "formation_energy_eV_per_atom": -0.316, "structure_is_from": "the Materials Project"}, {"formula": "BaTe", "space_group": "Fm-3m", "share_of_atoms": 0.25, "formation_energy_eV_per_atom": -2.114, "structure_is_from": "the Materials Project"}], "energy_above_that_mixture_meV_per_atom": 0}, "notes_on_the_results": {"notes": ["With a gap as narrow as this crystal's, r²SCAN+rVV10 can put the wrong valley lowest, as it does in Ge.", "Through its 8 Te, Tl shares faces with 2 Tl and 2 Ba, edges with 4 Tl, 4 Ba and 2 Sn, and corners with 8 Tl and 4 Sn. Through its 8 Te, Ba shares faces with 4 Tl, edges with 8 Tl and 2 Sn, and corners with 8 Ba and 4 Sn. Through its 4 Te, Sn shares edges with 4 Tl and 2 Ba, and corners with 8 Tl and 4 Ba.", "The formation energy is relative to hcp Tl, bcc Ba, grey Sn and trigonal Te.", "No moments survive from a start with parallel spins.", "The band gap is indirect, from the zone-boundary point k = (0, 0, 1) to a point near k = (0.72, 0, 0). At their nearest, the two edges' k-points lie 0.21 Å⁻¹ apart. The least direct gap lies at a point near k = (0, 0, 0.75). Here k is in the reciprocal axes of the conventional cell.", "Spin–orbit coupling changes the gap by at most a third, and on average narrows the direct gaps by under a third of the least one, so the bands are taken not to be inverted by it."], "on_the_method": {"known_error": "On compounds with a large volume per atom in our tests, it missed measured formation enthalpies by 0.06 eV per atom and volumes by 1.7% on average. Its competing phases and elements may have used any of our builds. Put on one zero, their energies agreed within 0.13 meV per atom in nine of ten, but about one magnetic run in fifty ended in another state."}}, "run_times": {"relaxation_and_ground_state": ["Our DFT code, r²SCAN+rVV10 single point, 2 runs (8 atoms): 17 s (45 k-points) and 26 s (32 k-points, spin-polarised) on 4 vCPUs (Intel Xeon).", "Our DFT code, r²SCAN+rVV10 relaxation (8 atoms, 4×4×4 k-mesh, 7 steps): 48 s on 4 vCPUs (Intel Xeon).", "Our DFT code, r²SCAN+rVV10 relaxation (8 atoms, 192 k-points, 4 steps): 10 s on 16 vCPUs (AMD EPYC).", "Our DFT code, r²SCAN+rVV10 single point with band energies (8 atoms, 5×5×5 k-mesh, bands at 59 k-points): 8 s on 16 vCPUs (AMD EPYC).", "Our DFT code, r²SCAN+rVV10 single point with band energies (8 atoms, 5×5×5 k-mesh, bands at 23 k-points): 24 s on 4 vCPUs (Intel Xeon).", "Our DFT code, r²SCAN+rVV10+SOC single point with band energies, 2 runs (8 atoms, 45 k-points): 9 s (bands at 11 k-points) and 13 s (with a search for the band edges over many further k-points) on 16 vCPUs (AMD EPYC).", "Together these used 18 vCPU-minutes."]}}